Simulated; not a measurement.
{"formula": "Pr5Ru3Al2", "space_group": "I2_13", "property": "Bader charges", "method": {"name": "r²SCAN, with Bader's analysis of the density", "program": "our DFT code", "known_error": "In our tests on ten compounds of lanthanides with 4f in the core, our DFT code's charge on the lanthanide was 0.03 to 0.08 e higher than VASP's, and no other element's differed by more."}, "notes": ["Sites are numbered by element in the order of the structure's list, and are given only where an element's atoms differ by 0.05 e or more.", "A Bader charge is not an oxidation state: in a salt it's usually smaller, and in an alloy it also counts how the atoms share the space.", "Our own script averages the atoms' charges, and gives any maximum of the density on a bond between two like atoms of a non-metal or metalloid to those atoms.", "Electrons between the atoms, as in an electride, count as an atom's unless the density has a maximum there.", "The remaining notes are on the crystal's structure and ground state.", "Pr is calculated as trivalent, with its 4f electrons held in the core, so their moment and levels are left out. Its PAW file is pslibrary's, regenerated with an added f projector that was set by agreement with VASP."], "values": {"mean_charges_e": {"Pr": 1.14, "Ru": -2.39, "Al": 0.72}, "charges_of_unlike_sites_e": {"Pr1": 1.04, "Pr2": 1.21}, "mean_basin_volumes_Å3": {"Pr": 23.3, "Ru": 32.1, "Al": 15.7}}, "structure": {"cell": {"a": 9.919}, "sites": [["Pr", "8a", 0.1065, 0.1065, 0.1065], ["Pr", "12b", 0.4343, 0, 0.25], ["Ru", "12b", 0.8658, 0, 0.25], ["Al", "8a", 0.2943, 0.2943, 0.2943]], "relaxed_in": "r²SCAN", "starting_structure": "a calculated one from the Materials Project"}, "ground_state": {"method": "r²SCAN", "program": "our DFT code", "energy_above_hull_meV_per_atom": 3, "magnetic_order_without_4f_moments": "none"}, "run_times": {"this_property": ["Our DFT code, r²SCAN single point with Bader charges (20 atoms, 6×6×6 k-mesh): 41 s on 16 vCPUs (AMD EPYC)."]}}